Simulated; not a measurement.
{"formula": "CaMg2WO6", "space_group": "R3", "property": "effective masses", "method": {"name": "r²SCAN without spin–orbit coupling or phonons, as the bare bands' conductivity masses, averaged over each edge's carriers at 300 K", "program": "The DFT code and BoltzTraP2 26.3.1"}, "notes": ["A carrier's mass is the harmonic mean over directions.", "The distance to the next band is the least at one k-point, among the states within 0.1 eV of the edge.", "Spin–orbit coupling on its heavy atoms can change the masses markedly.", "Coordinates of k are in the reciprocal axes of the conventional cell.", "The remaining notes are on the crystal's structure and ground state.", "In a wide-gap oxide of Ti, V, Nb, Ta, Mo or W, the gap in r²SCAN is typically 0 to 15% below the measured edge of absorption, by our tests.", "With spin–orbit coupling a gap in r²SCAN is usually too narrow, so it needn't be nearer the real one than the gap without."], "caution": "Some of these results are doubtful; see the notes after them.", "values": {"electron_mass_mₑ": 5.4, "electron_masses_by_direction_mₑ": {"in the ab plane": 5.9, "along c": 4.6}, "electron_density_of_states_mass_mₑ": 14, "effective_density_of_conduction_states_at_300_K_per_cm3": 1.3e+21, "conduction_bottom_at": "near k = (0.42, −0.05, 0.43)", "distance_to_the_next_conduction_band_eV": 0.03, "hole_mass_mₑ": 6.7, "hole_masses_by_direction_mₑ": {"in the ab plane": 5.7, "along c": 10}, "hole_density_of_states_mass_mₑ": 20, "effective_density_of_valence_states_at_300_K_per_cm3": 2.2e+21, "valence_top_at": "near k = (0.42, −0.37, 0.17)", "distance_to_the_next_valence_band_eV": 0.1}, "structure": {"cell": {"a": 5.282, "c": 14.267}, "sites": [["Ca", "3a", 0, 0, 0], ["Mg", "3a", 0, 0, 0.217], ["Mg", "3a", 0, 0, 0.7192], ["W", "3a", 0, 0, 0.5173], ["O", "9b", 0.0258, 0.3445, 0.121], ["O", "9b", 0.0767, 0.7054, 0.2761]], "relaxed_in": "r²SCAN", "starting_structure": "a calculated one from the Alexandria database"}, "ground_state": {"method": "r²SCAN", "program": "dft", "energy_above_hull_meV_per_atom": 83, "magnetic_order": "none"}, "notes_on_the_results": {"on_the_method": {"known_error": "We have no test on bands as narrow as its electrons' and holes', whose masses depend strongly on the functional, and whose real carriers often hop as small polarons."}}, "run_times": {"this_property": ["r²SCAN single point with band energies, 3 runs (10 atoms, 98 k-points): from 8 s (bands at 2 k-points) to 21 s (bands at 146 k-points) on 4 vCPUs (AMD EPYC), summing to 42 s.", "r²SCAN single point with band energies, 3 runs (10 atoms, 98 k-points): from 13 s (bands at 269 k-points) to 21 s (bands at 320 k-points) on 16 vCPUs (AMD EPYC), summing to 47 s.", "BoltzTraP2, band interpolation and Boltzmann transport (10 atoms, 6 bands, 461 irreducible k-points): 13 s on 4 vCPUs (AMD EPYC).", "Together these used 16 vCPU-minutes."]}}